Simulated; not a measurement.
{"formula": "Ag2MnAlSe4", "space_group": "I-4", "property": "electric field gradients and quadrupole couplings", "method": {"name": "r²SCAN+rVV10", "program": "dft", "known_error": "In our tests on 74 crystals, none a known magnet or with a U, 83 quadrupole couplings lay typically 10% from the measured ones, but small ones can be far off, and in four salts with nearly degenerate d orbitals Fe's Mössbauer splittings were mostly 1.6 to 3 times too large."}, "notes": ["The gradients are for atoms at rest. Vzz is the tensor's principal value of largest size. A coupling is the size of eQVzz/h, for the isotope's tabulated quadrupole moment Q (Stone, IAEA, INDC(NDS)-0833, 2021). A site's number counts its element's sites in the structure's order.", "The gradients are those of the magnetic state, whose order, uneven filling of the orbitals or slight distortion can give a site a gradient or an asymmetry that the structure's symmetry forbids. Where it makes a site's atoms differ, the largest is given. An NQR line leaves out the hyperfine field of that order, which would split it.", "The remaining notes are on the crystal's structure and ground state.", "Without a U, r²SCAN+rVV10 can turn an insulating sulfide or selenide with moments into a metal, as r²SCAN did GaV₄S₈ in our tests, though most such metals had no gap in HSE06 either.", "r²SCAN+rVV10 can give a metal moments that are too large, or that the real one lacks, and can choose the wrong order."], "caution": "Some of these results are doubtful; see the notes after them.", "values": {"sites": {"Ag1": {"Vzz_1e21_V_per_m2": 1.22, "asymmetry": 0.0}, "Ag2": {"Vzz_1e21_V_per_m2": 2.61, "asymmetry": 0.0}, "Mn": {"Vzz_1e21_V_per_m2": -0.85, "asymmetry": 0.0, "isotope": "55Mn", "quadrupole_coupling_size_MHz": 6.75, "highest_NQR_line_MHz": 2.03}, "Al": {"Vzz_1e21_V_per_m2": -0.09, "asymmetry": 0.0, "Vzz_axis": "along c", "isotope": "27Al", "quadrupole_coupling_size_MHz": 0.318, "highest_NQR_line_MHz": 0.095}, "Se": {"Vzz_1e21_V_per_m2": 5.09, "asymmetry": 0.27}}}, "structure": {"cell": {"a": 5.897, "c": 11.292}, "sites": [["Ag", "2a", 0, 0, 0], ["Ag", "2c", 0, 0.5, 0.25], ["Mn", "2b", 0, 0, 0.5], ["Al", "2d", 0, 0.5, 0.75], ["Se", "8g", 0.2229, 0.2562, 0.6278]], "relaxed_in": "r²SCAN+rVV10", "starting_structure": "a calculated one from the Alexandria database"}, "ground_state": {"method": "r²SCAN+rVV10", "program": "dft", "energy_above_hull_meV_per_atom": 58, "magnetic_order": "ferromagnetic"}, "notes_on_the_results": {"notes": ["By Löwdin's projections, Al's p orbital along the axis of Vzz holds 0.57 electrons, and the two across it 0.56 each on average. These counts move charge from anions to cations, so they compare only between sites with like neighbours, and to about 0.03 electron. In our tests an imbalance of under 0.2 electron followed the gradient poorly.", "At Ag1, Ag2, Mn and Se, a coarser mesh of k-points may change the gradient by up to a quarter, or by 0.04 × 10²¹ V/m² where it is small.", "The remaining notes are on the crystal's structure and ground state.", "The Mn ions lie on a symmetry axis and, by a rough count from the net moment, may have their d level partly filled. Uniform strains that split it led to no clearly lower state, but no run started from a Jahn–Teller distortion that alternates from ion to ion. So r²SCAN+rVV10 could have missed a gap that needs such a distortion, or an order of the orbitals or charges."]}, "run_times": {"this_property": ["r²SCAN+rVV10 single point with electric field gradients, 2 runs (8 atoms, spin-polarised): 68 s (972 k-points) and 2.2 min (2,000 k-points) on 16 vCPUs (AMD EPYC).", "r²SCAN+rVV10 single point (8 atoms, 432 k-points, spin-polarised): 59 s on 16 vCPUs (AMD EPYC).", "Together these used 70 vCPU-minutes."]}}